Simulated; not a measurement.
{"formula": "SiS2", "space_group": "Ibam", "property": "surface energy and band edges", "of": {"face": "(0 1 0)", "termination": "S, with Si at 1.13 Å beneath it as cut"}, "method": {"name": "r²SCAN+rVV10 on a slab, with HSE06 for the band edges that are marked so", "program": "dft", "known_error": "In our tests on ten faces, ionisation energies were on average 0.4 eV off in HSE06 and 0.8 in r²SCAN, and up to 1.1 and 1.7 too low (MgO), and seven faces' affinities 0.3 and 0.4 eV off on average, and up to 0.9 and 1.2; the surface energy is untested."}, "notes": ["Layers, chains or molecules can stay where the learned potential left them, with forces under the limit, so the outer atoms' moves are unsure.", "The cut breaks no bond between nearest neighbours.", "The slab is bare and stoichiometric. A learned potential (PET-OMat) chose its cut and starting positions, from which r²SCAN+rVV10 relaxed it, with its middle held. A reconstruction may have been missed.", "The remaining notes are on the crystal's structure and ground state.", "The crystal lies 7 meV per atom above another structure of this formula, one from the Materials Project in space group P2_1/c, whose strongest bonds, judged by their lengths, form layers.", "A real form can lie above another if it is made at high pressure or temperature. DFT can also misrank two forms, as r²SCAN puts rutile above anatase, and hcp Co above bcc.", "The gap in r²SCAN+rVV10 is typically 20 to 30% too narrow, by our tests."], "structure": {"cell": {"a": 5.538, "b": 9.543, "c": 5.524}, "sites": [["Si", "4a", 0, 0, 0.25], ["S", "8j", 0.2109, 0.1184, 0]], "relaxed_in": "r²SCAN+rVV10", "starting_structure": "a measured one from the Crystallography Open Database", "slab": {"atoms": 30, "thickness_A": 23.9, "surface_cell": {"a": 5.52, "b": 5.54, "gamma": 90.0}}}, "values": {"surface_energy_J_per_m2": 0.11, "ionisation_energy_eV": 6.42, "electron_affinity_eV": 3.33, "ionisation_energy_hse06_eV": 6.87, "electron_affinity_hse06_eV": 3.03, "gap_at_face_eV": 3.09, "tensile_surface_stress_averaged_over_directions_N_per_m": 0.0, "outer_atoms_move_out_from_slab_middle_A": {"S": 0.05}}, "ground_state": {"method": "r²SCAN+rVV10", "program": "dft", "energy_above_hull_meV_per_atom": 7, "magnetic_order": "none"}, "run_times": {"this_property": ["The learned potential PET-OMat, first guess at the structure, which DFT may not use (6 atoms): 10 s on 4 vCPUs (AMD EPYC).", "The learned potential PET-OMat, screening and relaxations of candidate slabs, 3 runs (at most 128 atoms): from 25 s (1 face) to 3.4 min (14 faces) on 16 vCPUs, summing to 4.3 min.", "r²SCAN+rVV10 relaxation in a fixed cell, 6 runs (cell with vacuum): from 29 s (18 atoms, 9 k-points, 3 steps) to 2.1 min (18 atoms, 9 k-points, 5 steps) on 16 vCPUs, summing to 6.5 min.", "r²SCAN+rVV10 single point, 8 runs: from 6 s (6 atoms, 96 k-points) to 36 s (18 atoms, 9 k-points, cell with vacuum) on 4 vCPUs (AMD EPYC), summing to 2.5 min.", "r²SCAN+rVV10 single point, 4 runs (cell with vacuum): from 18 s (30 atoms, 16 k-points) to 31 s (42 atoms, 12 k-points) on 16 vCPUs (AMD EPYC), summing to 1.7 min.", "r²SCAN+rVV10 single point with band energies, 3 runs (cell with vacuum): from 17 s (30 atoms, 16 k-points, bands at 28 k-points) to 51 s (42 atoms, 12 k-points, bands at 18 k-points) on 16 vCPUs (AMD EPYC), summing to 92 s.", "r²SCAN+rVV10 single point with band energies, 2 runs (6 atoms, bands at 1 k-point): 5 s (32 k-points) and 6 s (4×4×4 k-mesh) on 4 vCPUs (AMD EPYC).", "HSE06 single point with band energies (6 atoms, 32 k-points, bands at 2 k-points): 12 s on 16 vCPUs (AMD EPYC).", "HSE06 single point, 3 runs (cell with vacuum): from 25 s to 78 s (both of those: 18 atoms, 9 k-points) on 16 vCPUs (AMD EPYC), summing to 2.8 min.", "Together these used 4.7 vCPU-hours.", "These runs were for 3 cuts of its faces together."]}}